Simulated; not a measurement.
{"material": "amorphous Sb₂₀Se₆₀Te₂₀", "nominal_atomic_percent": {"Sb": 20.0, "Se": 60.0, "Te": 20.0}, "how_its_cells_were_made": "A learned potential (a NEP) cooled 6 melts of about 100 atoms (starting temperature 1200 K) at 0.7 K/ps, under 0.3 GPa, and another, PET-MAD, annealed them. VASP, in r²SCAN+rVV10 without spin, then relaxed each glass's atoms and volume at 0 K. The melts were cooled under a load, which was chosen to bring six trial glasses near their measured densities. So fast a quench leaves more disorder than a real glass has, and the composition may really crystallise or unmix.", "cell": "Number 1 of 6. One cell's values scatter about the glass's.", "atoms_in_the_cell": {"Sb": 20, "Se": 60, "Te": 20}, "structure": {"method": "A learned potential's quench, last relaxed in r²SCAN+rVV10 by our DFT code.", "cubic_cell_side_angstrom": 14.586, "positions_angstrom": {"Sb": [[2.7, 10.63, 9.18], [9.53, 12.62, 8.05], [12.17, 1.5, 7.1], [10.63, 8.34, 11.98], [14.0, 12.87, 3.39], [1.24, 8.11, 12.46], [0.97, 13.86, 7.3], [4.44, 9.88, 6.11], [10.91, 10.55, 4.82], [10.21, 13.47, 12.11], [12.3, 1.83, 14.14], [7.17, 12.57, 13.26], [12.03, 5.44, 7.97], [0.52, 7.18, 4.67], [2.0, 11.15, 0.51], [1.12, 6.66, 8.43], [13.4, 9.16, 1.82], [4.4, 3.33, 11.47], [13.66, 14.47, 10.56], [7.2, 5.18, 13.01]], "Se": [[6.92, 13.74, 1.04], [4.46, 1.09, 5.63], [0.02, 1.62, 8.23], [4.36, 8.66, 8.57], [9.77, 7.58, 1.28], [14.12, 4.83, 9.38], [2.14, 13.47, 3.55], [1.47, 14.49, 11.68], [12.86, 7.68, 13.51], [11.45, 10.9, 7.38], [8.21, 10.69, 4.95], [7.68, 10.24, 7.2], [10.84, 3.2, 8.62], [5.79, 14.46, 4.07], [1.86, 8.61, 1.26], [2.81, 4.74, 2.58], [9.79, 1.22, 14.46], [0.38, 8.59, 10.03], [4.89, 10.12, 11.89], [6.5, 4.65, 10.55], [14.16, 11.99, 0.81], [10.72, 9.66, 1.89], [11.14, 14.5, 9.0], [0.07, 12.38, 9.31], [8.89, 0.68, 6.22], [4.15, 7.29, 4.43], [5.63, 12.25, 6.98], [12.01, 2.44, 11.66], [14.02, 10.24, 4.13], [13.03, 6.84, 3.13], [10.78, 7.79, 5.53], [7.54, 14.51, 9.74], [4.57, 14.31, 12.61], [1.03, 5.12, 13.85], [9.57, 11.81, 13.98], [12.82, 4.27, 5.68], [5.63, 10.6, 14.07], [8.9, 6.86, 4.39], [13.42, 13.29, 6.02], [8.15, 6.22, 7.9], [10.6, 5.87, 11.17], [10.23, 3.64, 3.36], [8.78, 8.15, 13.81], [10.01, 11.45, 10.34], [2.63, 5.18, 10.78], [13.9, 7.84, 6.87], [2.03, 10.72, 6.67], [6.65, 2.66, 13.65], [1.68, 1.54, 0.53], [4.08, 1.79, 9.34], [6.64, 5.42, 2.91], [11.24, 12.75, 2.91], [8.07, 8.2, 10.64], [4.87, 6.31, 13.78], [4.16, 11.02, 3.38], [4.58, 12.58, 9.03], [1.32, 10.67, 12.61], [11.86, 4.39, 0.23], [0.54, 4.58, 5.39], [12.7, 13.16, 12.66]], "Te": [[0.53, 4.61, 1.63], [5.02, 4.93, 6.81], [4.44, 14.18, 0.48], [9.68, 8.34, 7.94], [2.92, 3.26, 7.61], [4.35, 8.74, 2.42], [4.12, 7.27, 11.53], [5.31, 3.52, 4.41], [1.6, 1.19, 4.39], [8.89, 2.4, 12.32], [4.0, 2.43, 1.23], [10.98, 0.76, 3.19], [12.75, 5.22, 12.55], [1.35, 2.26, 12.67], [8.26, 3.84, 1.7], [9.11, 4.79, 5.93], [7.01, 1.42, 7.88], [7.29, 10.63, 10.7], [13.82, 1.29, 2.72], [7.88, 1.43, 3.93]]}}, "density": {"method": "The volume that VASP's r²SCAN+rVV10 gave after the learned potential's quench.", "known_error": "It was about 4% under the measured density in 32 chalcogenide glasses and films.", "g_per_cm3": 5.2}, "thermal_conductivity": {"method": "Calculated by the harmonic theory of Allen and Feldman, in r²SCAN+rVV10 without spin, by our plane-wave PAW DFT code. That relaxed the cell's atoms again at its volume, to 0.003 eV/Å, and found its force constants by perturbation theory, at 300 eV and Γ. They were interpolated to 4×4×4 wavevectors. The long-ranged forces of the Born charges are left out in this cell, where the filled and empty levels at that k-point, which may be a defect's, lie within 0.5 eV, and the levels there are smeared by 0.05 eV. A mode's diffusivity sums its couplings to the others by the heat flux, and we gave that sum's delta function a Gaussian's standard deviation of 0.31 meV, which is four spacings of the lower half of the modes. The modes have Bose–Einstein statistics, and the structure is frozen at every temperature. Anharmonicity, the long free paths of sound waves, any electrons' heat and a film's interfaces are left out.", "known_error": "It usually reads low, and it failed its check on changes. For about 35 chalcogenide glasses and films at room temperature, it gave a median of about 0.75 of the measured value, and 0.6 to 1.15 for eight in ten. Most bulk selenides read about 0.7, as did Ge₂Sb₂Te₅, the best-measured film, while one laboratory's films and two Te-rich glasses mostly read high. It followed the changes among bulk Ge–Ga–Se glasses, but among like tellurides it did worse than assuming none. Other temperatures are unchecked, and many such glasses soften or crystallise below 600 K.", "cautions": ["Some of these results are doubtful; see the notes after them."], "at_300_k_w_per_m_k": 0.166, "along_x_y_and_z_at_300_k_w_per_m_k": [0.17, 0.165, 0.163], "by_temperature_w_per_m_k": {"100 K": 0.153, "150 K": 0.161, "200 K": 0.164, "250 K": 0.165, "300 K": 0.166, "400 K": 0.167, "500 K": 0.167, "600 K": 0.167}, "notes_on_the_results": {"cautions": ["In this cell, some interpolated modes away from Γ are imaginary, and are left out."]}}, "run_times": ["r²SCAN+rVV10 relaxation, perturbation theory and Allen–Feldman sums in our DFT code (100 atoms): 1,012 s on 16 vCPUs (AMD EPYC)."]}